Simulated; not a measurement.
{"formula": "Fe3O4", "space_group": "Imma", "property": "the electronic and static permittivities, Born charges and optical vibrations at Γ", "method": {"name": "the dielectric response, starting from the crystal as relaxed in r²SCAN+U (U = 2.5 eV on Fe)", "program": "our DFT code", "run_in": "PBEsol+U", "as_run": ["Perturbation theory here doesn't take r²SCAN+U with spin, so the crystal was relaxed again in PBEsol+U, with a U of 3.5 eV on Fe. Its cell is then 1.1% smaller, and its gap on the k-mesh is 0.31 eV."], "by_quantity": ["birefringence: PBEsol+U, of the electrons alone, at long wavelengths, on the crystal relaxed again in that, with a U of 3.5 eV on Fe; in size", "electronic permittivity: PBEsol+U, on the crystal relaxed again in that, with a U of 3.5 eV on Fe", "refractive index: PBEsol+U, of the electrons alone, at long wavelengths, on the crystal relaxed again in that, with a U of 3.5 eV on Fe"], "in_general": "Perturbation theory gives the electronic permittivity and Born charges, without dispersion corrections. Where it can't take the ground state's functional, the crystal is relaxed in another. Harmonic vibrations give the ions' part. Against measurements, r²SCAN's electronic permittivity was typically 5% off (HSE06's 2%), at worst 31% high or 66% low, and the top frequency 3%. Across 120 crystals, r²SCAN's static permittivity was typically 4% off below 20, and 21% above. Our DFT code gives the electrons' response and force constants. A repeat uses VASP. Our own scripts take slopes where VASP gives only forces or Berry phases, impose symmetry and sum rules, find the modes, and apply Gonze and Lee's formulas.", "caveats": ["In our tests on other crystals, without a U, PBEsol's electronic permittivity was typically 10% above measurement, and more at narrow gaps."]}, "notes": ["Our DFT code calculated the response to a field and the vibrations at Γ by perturbation theory in PBEsol+U, for the relaxed crystal, in its magnetic order."], "caution": "Some of these results are doubtful; see the notes after them.", "values": {"electronic_permittivity": 8.19, "static_permittivity": null, "refractive_index": 2.863, "birefringence": 0.183, "lowest_optical_vibration_at_Γ_in_cm⁻¹": -193, "highest_vibration_at_Γ_without_the_longitudinal_shift_in_cm⁻¹": 653, "highest_vibration_at_Γ_with_the_longitudinal_shift_in_cm⁻¹": 653}, "structure": {"cell": {"a": 5.914, "b": 5.979, "c": 8.506}, "sites": [["Fe", "4a", 0, 0, 0], ["Fe", "4c", 0.25, 0.25, 0.25], ["Fe", "4e", 0, 0.25, 0.6309], ["O", "8h", 0, 0.0041, 0.2382], ["O", "8i", 0.2358, 0.25, 0.9982]], "relaxed_in": "r²SCAN+U (U = 2.5 eV on Fe)", "starting_structure": "a measured one from the Crystallography Open Database"}, "notes_on_the_results": {"notes": ["Perturbation theory here doesn't take r²SCAN+U with spin, so the crystal was relaxed again in PBEsol+U, with a U of 3.5 eV on Fe. Its cell is then 1.1% smaller, and its gap on the k-mesh is 0.31 eV. In our tests on other crystals, without a U, PBEsol's electronic permittivity was typically 10% above measurement, and more at narrow gaps.", "Electronic permittivity ε∞, with the ions held: 7.57 along a, 8.41 along b and 8.61 along c, with a mean of 8.19. Well below the gap and above the vibrations, the mean gives a refractive index of 2.863, and the birefringence is 0.183.", "Born charges in e, as means over directions: Fe1 +4.15 (principal values +3.40, +4.32 and +4.72), Fe2 +1.88 (principal values +1.42, +2.03 and +2.19), Fe3 +3.23, O1 −2.27 (principal values −3.30, −1.84 and −1.66), O2 −2.36 (principal values −3.23, −2.27 and −1.59).", "The static permittivity is too unsure to count as a result. A vibration at Γ is imaginary, at 193i cm⁻¹, so in PBEsol+U the crystal would distort, unless zero-point motion or heat holds it. The ions' response holds only at a minimum. Moving the atoms along the vibration at 193i cm⁻¹ would lower the space group to C2/c. As calculated, the static permittivity would be 15.6 along a, 24.3 along b and 17.4 along c, with a mean of 19.1.", "Optical vibrations at Γ, without the longitudinal shift, run from 193i to 653 cm⁻¹, and number 39. The lowest one's kinetic energy is 100% O, and the highest one's 100% O. With the field that a long polar wave brings, the highest frequency in any direction is 653 cm⁻¹.", "By site, the lowest vibration's kinetic energy is 99% O1."], "on_the_method": {"caveats": ["The static permittivity is too unsure to count as a result. A vibration at Γ is imaginary, at 193i cm⁻¹, so in PBEsol+U the crystal would distort, unless zero-point motion or heat holds it."]}}, "run_times": {"this_calculation": ["Our DFT code, PBEsol+U single point, 5 runs (14 atoms, spin-polarised): from 13 s (48 k-points, light settings) to 2.7 min (384 k-points) on 4 vCPUs (Intel Xeon), summing to 4.3 min.", "Our DFT code, PBEsol+U search for the lowest filling of the orbitals, 2 runs (14 atoms, 16 k-points, spin-polarised, light settings): 4 to 70 s each on 4 vCPUs.", "Our DFT code, PBEsol+U relaxation, 2 runs (14 atoms, spin-polarised): 18 s (300 k-points, 2 steps) and 41 s (5×5×5 k-mesh, 10 steps) on 16 vCPUs (AMD EPYC).", "Our DFT code, PBEsol+U single point with band energies (14 atoms, 300 k-points, bands at 154 k-points, spin-polarised): 16 s on 16 vCPUs (AMD EPYC).", "Our DFT code, PBEsol+U single point with band energies (14 atoms, 300 k-points, bands at 16 k-points, spin-polarised): 59 s on 4 vCPUs (Intel Xeon).", "Our DFT code, PBEsol+U DFPT Γ-point phonons, permittivity and Born charges with their ground state (14 atoms, 300 k-points, 1,200-point k-mesh for the field's response in a reduced basis, spin-polarised): 20 min on 16 vCPUs (AMD EPYC).", "Together these used 6.1 vCPU-hours."]}}